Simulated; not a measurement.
{"formula": "BaNi2Si2", "space_group": "Cmcm", "property": "surface energy and work function", "of": {"face": "(0 0 1)", "termination": "half a plane of Ba, with Si at 2.12 Å beneath it as cut"}, "method": {"name": "r²SCAN on a slab", "program": "dft", "known_error": "In our r²SCAN tests, work functions were 0.2 eV too low on average and up to 0.7 (37 faces of 16 crystals), and five elements' mean surface energies within 21% of measurement; compounds' are untested."}, "notes": ["Those differ slightly, which adds to the error of any difference between the runs, and can by itself fail a check.", "The slab has no spin, so any moment that Ni would take up at the face is left out.", "The surface stress is rough: in our test on one face of a metal, it went from 0.8 to 1.9 N/m with the mesh and the thickness.", "The cut leaves half of one plane on each side, and a face that ends in a whole plane can have very different values.", "The slab is bare and stoichiometric. A learned potential (PET-OMat) chose its cut and starting positions, from which r²SCAN relaxed it. A reconstruction may have been missed, and no other thickness was tried."], "values": {"surface_energy_J_per_m2": 0.85, "work_function_eV": 1.45, "tensile_surface_stress_averaged_over_directions_N_per_m": 0.3, "outer_atoms_move_out_from_slab_middle_A": {"Ba": -0.34}}, "structure": {"cell": {"a": 6.45, "b": 5.326, "c": 11.484}, "sites": [["Ba", "4c", 0, 0.2029, 0.25], ["Ni", "8e", 0.204, 0, 0], ["Si", "8f", 0, 0.3113, 0.565]], "relaxed_in": "r²SCAN", "starting_structure": "a measured one from the Crystallography Open Database", "slab": {"atoms": 20, "thickness_A": 11.5, "surface_cell": {"a": 5.33, "b": 6.45, "gamma": 90.0}}}, "ground_state": {"method": "r²SCAN", "program": "dft", "energy_above_hull_meV_per_atom": 0, "magnetic_order": "none"}, "notes_on_the_results": {"notes": ["The cut breaks 11.6 Ba–Ba (4.18 Å), 11.6 Ba–Ni (3.34 Å) and 11.6 Ba–Si (3.35 to 3.47 Å) bonds per nm², besides 17.5 Ba–Si (3.66 to 3.86 Å) contacts, for the two new faces together."]}, "run_times": {"this_property": ["The learned potential PET-OMat, first guess at the structure, which DFT may not use (10 atoms): 10 s on 4 vCPUs (AMD EPYC).", "The learned potential PET-OMat, screening and relaxations of candidate slabs, 3 runs (at most 112 atoms): from 57 s (1 face) to 4.2 min (13 faces) on 16 vCPUs (AMD EPYC), summing to 6.2 min.", "r²SCAN relaxation in a fixed cell, 3 runs (cell with vacuum): from 28 s (20 atoms, 42 k-points, 4 steps) to 71 s (30 atoms, 27 k-points, 5 steps) on 16 vCPUs (AMD EPYC), summing to 2.2 min.", "r²SCAN single point (20 atoms, 99 k-points, cell with vacuum): 56 s on 16 vCPUs (AMD EPYC).", "r²SCAN single point, 5 runs: from 19 s (10 atoms, 1,040 k-points) to 62 s (30 atoms, 65 k-points, cell with vacuum) on 16 vCPUs (AMD EPYC), summing to 3.6 min.", "Together these used 3.5 vCPU-hours.", "These runs were for 3 cuts of its faces together."]}}